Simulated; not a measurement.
{"formula": "NH4Li2Be2F7", "space_group": "Pnma", "property": "relaxed structure and formation energy", "method": {"name": "r²SCAN", "program": "dft", "known_error": "On oxides and halides in our tests, it missed measured formation enthalpies by 0.07 eV per atom and volumes by 1% on average. Its competing phases and elements may have used one too. Put on one zero, their energies agreed within 0.13 meV per atom in nine of ten, but about one magnetic run in fifty ended in another state."}, "notes": ["The hull is built from a list of measured and predicted phases of these elements, in the same method. Most of those were relaxed by a learned potential and then loosely by DFT, which in a few left the potential's cell as it was.", "The formation energy leaves out zero-point energy, which matters with so much hydrogen, and in our tests those of compounds rich in N–H bonds lay 0.06 to 0.19 eV per atom below their measured enthalpies.", "A label such as H1 counts that element's sites, in the structure's order.", "Our list of phases has no other structure of this formula, so none was compared.", "The gap in r²SCAN is typically 20 to 30% too narrow, by our tests."], "structure": {"cell": {"a": 10.065, "b": 11.957, "c": 4.85}, "sites": [["Li", "8d", 0.1561, -0.0004, 0.1857], ["Be", "8d", 0.093, 0.1328, 0.6829], ["N", "4c", 0.3522, 0.25, 0.2377], ["H", "4c", 0.2506, 0.25, 0.2533], ["H", "4c", 0.3939, 0.25, 0.4303], ["H", "8d", 0.1165, 0.6814, 0.6302], ["F", "4c", 0.1487, 0.25, 0.7839], ["F", "8d", 0.0544, 0.6247, 0.2395], ["F", "8d", 0.1092, 0.1263, 0.3692], ["F", "8d", 0.1754, 0.0382, 0.8194]], "relaxed_in": "r²SCAN", "before_relaxation": {"source": "a measured one from the Crystallography Open Database", "space_group": "Pnma", "cell": {"a": 10.045, "b": 12.337, "c": 4.932}, "sites": [["Li", "8d", 0.1478, 0.0045, 0.203], ["Be", "8d", 0.0997, 0.1309, 0.7193], ["N", "4c", 0.3634, 0.25, 0.2335], ["H", "4c", 0.2707, 0.25, 0.2779], ["H", "4c", 0.3813, 0.25, 0.399], ["H", "8d", 0.0767, 0.6942, 0.6493], ["F", "4c", 0.1437, 0.25, 0.7906], ["F", "8d", 0.0437, 0.6151, 0.1877], ["F", "8d", 0.115, 0.1214, 0.4087], ["F", "8d", 0.1905, 0.0457, 0.855]]}}, "values": {"formation_energy_eV_per_atom": -2.481, "energy_above_hull_meV_per_atom": 0, "cohesive_energy_eV_per_atom": 4.42, "band_gap_eV": 8.15, "gap_is_direct": true, "least_direct_gap_eV": 8.15, "density_g_per_cm3": 2.08, "volume_Å3_per_atom": 9.12, "magnetic_order": "none", "dimensions_of_bonding": 3, "is_polar": false, "nearest_neighbours_Å": {"N–H": 1.02, "Be–F": 1.53, "Li–F": 1.82}, "neighbours": {"Li": "4 F (2 at 1.82, 1 at 1.85 and 1 at 1.87 Å) [LiF₄ tetrahedron, angles 105 to 118°]", "Be": "4 F (2 at 1.53, 1 at 1.55 and 1 at 1.59 Å) [BeF₄ tetrahedron]", "N": "4 H (3 at 1.02 and 1 at 1.03 Å)", "H1 and H2": "1 N at 1.02 to 1.03 Å, facing 2 F at 2.13 to 2.18 Å (N–H···F 133 to 136°)", "H3": "1 N at 1.02 Å, facing 1 F at 2.11 Å (N–H···F 144°)", "F1": "2 Be at 1.59 Å (124° apart)", "F2 and F3": "1 Be at 1.53 Å and 1 Li at 1.82 Å", "F4": "1 Be at 1.55 Å and 2 Li at 1.85 and 1.87 Å"}, "shortest_distances_of_other_pairs_Å": {"Be–Be": 2.8, "Li–Be": 2.96, "Li–Li": 3.07}, "lowest_mixture_of_other_formulas": [{"formula": "NH4BeF3", "space_group": "P2_1/c", "share_of_atoms": 0.562, "formation_energy_eV_per_atom": -1.821, "structure_is_from": "Alexandria"}, {"formula": "Li2BeF4", "space_group": "R-3", "share_of_atoms": 0.438, "formation_energy_eV_per_atom": -3.331, "structure_is_from": "the Materials Project"}], "energy_above_that_mixture_meV_per_atom": 0}, "measured": ["Measured at an unlisted temperature: a = 10.024 Å, b = 12.288 Å and c = 4.937 Å (Gerrard and Weller, Chemistry of Materials, 2004; COD 4000387). The relaxed volume is 4.0% smaller. In the measured cell, the relaxed fractional coordinates put every atom but H within 0.29 Å of its measured place, and every H within 0.44 Å. A measured place of H is often rough, above all where it was found with X-rays, which hardly see H and put it too near the atom that it is bonded to.", "The calculation began from the structure of COD 4000386 (Chemistry of Materials, 2004).", "Measured: volume 9.50 Å³/atom (293 K, diffraction).", "Measured: volume 9.55 Å³/atom (diffraction)."], "notes_on_the_results": {"notes": ["DFT reaches this structure both by itself and after a learned potential has taken the relaxation's first steps. No distortion of lower symmetry was looked for, except any that an order of spins or orbitals brings, so the crystal may be unstable against one.", "Through its 4 F, Li shares corners with 2 Li (Li–F–Li 112°) and 4 Be. Through its 4 F, Be shares corners with 4 Li and 1 Be (Be–F–Be 124°). That count leaves out N.", "The formation energy is relative to bcc Li, hcp Be, N₂ molecules, H₂ molecules and F₂ molecules.", "No moments survive from a start with parallel spins.", "The band gap is direct, at Γ. The valence bands are as high at the zone-boundary point k = (0, 0.5, 0.5), to within 0.01 eV. Here k is in the reciprocal axes of the conventional cell."]}, "run_times": {"relaxation_and_ground_state": ["The learned potential PET-MAD, first guess at the structure, which DFT may not use (64 atoms): 21 s on 4 vCPUs (AMD EPYC).", "r²SCAN single point, 2 runs (64 atoms, 16 k-points, spin-polarised): 15 s each on 16 vCPUs (AMD EPYC).", "r²SCAN relaxation, 3 runs (64 atoms): from 17 s (16 k-points, 8 steps) to 21 s (12 k-points, 10 steps) on 16 vCPUs (AMD EPYC), summing to 57 s.", "r²SCAN single point with band energies, 2 runs (64 atoms, 16 k-points): 10 s (bands at 12 k-points) and 17 s (bands at 47 k-points) on 16 vCPUs (AMD EPYC).", "Together these used 32 vCPU-minutes."]}}